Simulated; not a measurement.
{"formula": "V4C3As", "space_group": "P6_3/mmc", "property": "relaxed structure and formation energy", "method": {"name": "r²SCAN", "program": "dft", "known_error": "On alloys and other crystals with few anions or none in our tests, it missed measured formation enthalpies by 0.05 eV per atom and volumes by 1.5% on average. Its competing phases and elements may have used any of our builds. Put on one zero, their energies agreed within 0.13 meV per atom in nine of ten, but about one magnetic run in fifty ended in another state."}, "notes": ["A learned potential took the relaxation's first steps, and DFT finished it. No distortion of lower symmetry was looked for, except any that an order of spins or orbitals brings, so the crystal may be unstable against one.", "The hull is built from a list of measured and predicted phases of these elements, in the same method. Most of those were relaxed by a learned potential and then loosely by DFT, which in a few left the potential's cell as it was.", "In our tests the cohesive energies of 22 transition metals missed by 0.4 eV per atom on average, and a compound carries its elements' errors in proportion.", "The states at the Fermi level are averaged over about 0.1 eV.", "A label such as V1 counts that element's sites, in the structure's order.", "Our list of phases has no other structure of this formula, so none was compared."], "structure": {"cell": {"a": 2.995, "c": 21.177}, "sites": [["V", "4e", 0, 0, 0.1624], ["V", "4f", "1/3", "2/3", 0.0576], ["C", "2a", 0, 0, 0], ["C", "4f", "1/3", "2/3", 0.6131], ["As", "2c", "1/3", "2/3", 0.25]], "relaxed_in": "r²SCAN", "before_relaxation": {"source": "a calculated one from the Open Quantum Materials Database", "space_group": "P6_3/mmc", "cell": {"a": 2.995, "c": 21.344}, "sites": [["V", "4e", 0, 0, 0.1614], ["V", "4f", "1/3", "2/3", 0.0569], ["C", "2a", 0, 0, 0], ["C", "4f", "1/3", "2/3", 0.6123], ["As", "2c", "1/3", "2/3", 0.25]]}}, "values": {"formation_energy_eV_per_atom": -0.554, "energy_above_hull_meV_per_atom": 66, "cohesive_energy_eV_per_atom": 6.1, "band_gap_eV": 0.0, "states_at_fermi_level_per_eV_per_atom": 0.58, "unenhanced_sommerfeld_coefficient_mJ_per_K2_per_mol_of_atoms": 1.37, "density_g_per_cm3": 6.35, "volume_Å3_per_atom": 10.28, "magnetic_order": "none", "dimensions_of_bonding": 3, "is_polar": false, "nearest_neighbours_Å": {"V–C": 2.02, "V–As": 2.54}, "neighbours": {"V1": "3 C at 2.02 Å, 3 As at 2.54 Å and 9 V (3 at 2.81 and 6 at 3.00 Å) [VC₃As₃ octahedron, angles 72 to 96°]", "V2": "6 C (3 at 2.09 and 3 at 2.12 Å) and 12 V (3 at 2.81, 3 at 2.99 and 6 at 3.00 Å) [VC₆ octahedron]", "C1": "6 V at 2.12 Å", "C2": "6 V (3 at 2.02 and 3 at 2.09 Å)", "As": "6 V at 2.54 Å and 6 As at 3.00 Å"}, "lowest_mixture_of_other_formulas": [{"formula": "V6C5", "space_group": "P3_112", "share_of_atoms": 0.688, "formation_energy_eV_per_atom": -0.662, "structure_is_from": "the Materials Project"}, {"formula": "VAs", "space_group": "Cmcm", "share_of_atoms": 0.25, "formation_energy_eV_per_atom": -0.658, "structure_is_from": "the Materials Project"}, {"formula": "C", "share_of_atoms": 0.062}], "energy_above_that_mixture_meV_per_atom": 66}, "notes_on_the_results": {"notes": ["Through its 3 C and 3 As, V1 shares a face with 1 V, edges with 9 V, and corners with 9 V (V–C/As–V 140 to 177°). Through its 6 C, V2 shares edges with 12 V, and corners with 6 V (V–C–V 177 to 180°).", "The formation energy is relative to bcc V, graphite and black As (not its usual form).", "No lower state came from starting with parallel or opposed spins."]}, "run_times": {"relaxation_and_ground_state": ["The learned potential PET-OMat, first guess at the structure, which DFT may not use (16 atoms): 9 s on 4 vCPUs (AMD EPYC).", "r²SCAN single point, 12 runs (16 atoms): from 15 s (288 k-points, light settings) to 61 s (288 k-points, spin-polarised, light settings) on 4 vCPUs (Intel Xeon), summing to 8.2 min.", "r²SCAN single point, 6 runs (spin-polarised, light settings): from 12 s (16 atoms, 288 k-points) to 61 s (32 atoms, 144 k-points) on 16 vCPUs (Intel Xeon), summing to 3.2 min.", "r²SCAN relaxation (16 atoms, 294 k-points, 6 steps): 12 s on 16 vCPUs (Intel Xeon).", "r²SCAN single point with band energies (16 atoms, 338 k-points, bands at 162 k-points): 19 s on 16 vCPUs (Intel Xeon).", "Together these used 93 vCPU-minutes."]}}